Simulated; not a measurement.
{"formula": "ThSc4Mg3", "space_group": "P4/mmm", "property": "magnetic ground state among collinear orders", "method": {"name": "r²SCAN", "program": "dft", "known_error": "On metals with no moment on V to Ni or in an f shell in our tests, it told rightly whether a magnet has a net moment or is an antiferromagnet in 4 of 7, gave moments to 7 of 18 that have no magnetic order, and made weak magnets' moments several times too large. Its competing phases and elements may have used any of our builds. Put on one zero, their energies agreed within 0.13 meV per atom in nine of ten, but about one magnetic run in fifty ended in another state."}, "notes": ["The moments are spins alone, and a site's is that within a sphere whose radius is about 0.4 of its atom's shortest bond.", "A label such as Sc2 counts that element's sites, in the structure's order.", "The values with spin–orbit coupling rest on a further run, with no atom moved and the spins started along c. All the others leave it out.", "The polarisation is averaged over about 0.1 eV."], "caution": "Some of these results are doubtful; see the notes after them.", "structure": {"cell": {"a": 3.55, "c": 15.569}, "sites": [["Th", "1a", 0, 0, 0], ["Sc", "2h", 0.5, 0.5, 0.1434], ["Sc", "2h", 0.5, 0.5, 0.3832], ["Mg", "1b", 0, 0, 0.5], ["Mg", "2g", 0, 0, 0.2631]], "relaxed_in": "r²SCAN", "starting_structure": "a calculated one from the Alexandria database"}, "values": {"magnetic_order": "ferromagnetic", "kind_of_order_is_decided_in_this_method": false, "net_moment_μB_per_formula_unit": 0.22, "magnetisation_T": 0.013, "site_moments_μB": {"Sc2": 0.08}, "spin_polarisation_at_fermi_level_percent": 8, "with_spin_orbit": {"net_spin_moment_μB_per_formula_unit": 0.15}, "without_it_on_the_same_k_points": {"net_spin_moment_μB_per_formula_unit": 0.15}, "list_of_orders": [{"order": "spins opposed in all of the Sc2–Sc2 pairs at 3.64 Å (0.2 μB on Sc)", "energy_meV_per_magnetic_atom": -1.5}, {"order": "parallel spins", "energy_meV_per_magnetic_atom": 0}, {"order": "no moments", "energy_meV_per_magnetic_atom": 3.7}]}, "ground_state": {"method": "r²SCAN", "program": "dft", "energy_above_hull_meV_per_atom": 2}, "notes_on_the_results": {"notes": ["By their coarse meshes of k-points, the list's energies can be several meV off.", "The magnetic order is undecided, since the lowest states are too close to rank with confidence. The values are for one of them. DFT often gives a metal weak moments that the real one lacks, so this one's may not be real.", "No state is clearly lower than this one, of those found from nine collinear starts. The list's distances and energies, per magnetic atom, are from rougher runs with fewer k-points, on the structure relaxed from parallel spins. With the full k-points, and relaxed only where that promised a gain, the best other state lies 0.6 meV per magnetic atom higher. One rougher run, whose opposed spins are slight within the atomic spheres, ended 0.7 meV per magnetic atom above parallel spins, and isn't counted among the other states. The atoms that count as magnetic here are half of the Sc."]}}